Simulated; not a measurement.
{"formula": "Pd4Au3", "space_group": "Immm", "property": "Mössbauer parameters", "of": {"nucleus": "197Au"}, "method": {"name": "r²SCAN", "program": "dft", "known_error": "Those of linear gold(I) were 11 to 38% too small, and those of square-planar gold(III) up to 1.9 mm/s off, most of all where the measured one is near zero."}, "notes": ["Spin–orbit coupling is left out, which can move the gradients at and beside Au. In our tests it moved some heavy elements' by next to nothing, and Bi's in Bi₂Se₃ by over half.", "Where the asymmetry is near 1, the signs and Vzz's axis say little."], "values": {"sites": {"Au1": {"isomer_shift_mm_per_s": null, "quadrupole_splitting_mm_per_s": 0.1, "Vzz_1e21_V_per_m2": 0.79, "asymmetry": 0.97}, "Au2": {"isomer_shift_mm_per_s": null, "quadrupole_splitting_mm_per_s": 0.02, "Vzz_1e21_V_per_m2": 0.175, "asymmetry": 0.78, "Vzz_axis": "along b"}}}, "structure": {"cell": {"a": 2.832, "b": 3.959, "c": 19.977}, "sites": [["Pd", "4i", 0, 0, 0.2847], ["Pd", "4i", 0, 0, 0.428], ["Au", "2a", 0, 0, 0], ["Au", "4i", 0, 0, 0.1443]], "relaxed_in": "r²SCAN", "starting_structure": "a calculated one from the Alexandria database"}, "ground_state": {"method": "r²SCAN", "program": "dft", "energy_above_hull_meV_per_atom": 12, "magnetic_order": "none"}, "notes_on_the_results": {"notes": ["The parameters are for atoms at rest. Velocities are for the γ ray of 77.3 keV. The splitting has the sign of eQVzz, for the ground level's tabulated quadrupole moment Q of +547 mb (Stone, IAEA, INDC(NDS)-0833, 2021). A site's number counts its element's sites in the structure's order.", "At Au1 the isomer shift comes out as +0.33 mm/s.", "At Au1 the asymmetry is so near 1 that the quadrupole splitting and Vzz have no sign.", "At Au2 the isomer shift comes out as +0.51 mm/s.", "By Löwdin's projections in the DFT code, Au1's d orbitals hold 9.73 electrons, and dxy + dx²−y² − (dxz + dyz)/2 − dz² is −0.01, with z along the axis of Vzz; Au2's d orbitals hold 9.73 electrons, and dxy + dx²−y² − (dxz + dyz)/2 − dz² is 0.00, with z along the axis of Vzz. These counts move charge from anions to cations, so they compare only between sites with like neighbours, and to about 0.03 electron. A positive imbalance makes Vzz more positive, but uneven p orbitals, which aren't counted, often outweigh it.", "The isomer shift is against a source in Pt, from the density at the nucleus by a straight line that is fitted to the measured shifts of 12 sites. It misses those by nearly a fifth of their range, so the shift isn't given as a value."]}, "run_times": {"this_property": ["r²SCAN single point with electric field gradients (7 atoms, 4,320 k-points): 1.7 min on 4 vCPUs (Intel Xeon).", "r²SCAN single point with electric field gradients on a coarser k-mesh as a check (7 atoms, 2,160 k-points): 90 s on 4 vCPUs (Intel Xeon).", "r²SCAN single point (7 atoms, 784 k-points): 17 s on 4 vCPUs (AMD EPYC).", "Together these used 14 vCPU-minutes."]}}